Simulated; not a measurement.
{"formula": "BaHfIr", "space_group": "P4/nmm", "property": "Mössbauer parameters", "of": {"nucleus": "193Ir"}, "method": {"name": "r²SCAN", "program": "dft", "known_error": "These runs use's own PAW data, which differ from the ground state's."}, "notes": ["Spin–orbit coupling is left out, which can move the gradients at and beside Hf and Ir. In our tests it moved some heavy elements' by next to nothing, and Bi's in Bi₂Se₃ by over half."], "caution": "The crystal's structure or ground state is in some doubt; see the notes after the results.", "structure": {"origin_choice": 2, "cell": {"a": 4.506, "c": 9.587}, "sites": [["Ba", "2c", 0.25, 0.25, 0.3134], ["Hf", "2a", 0.75, 0.25, 0], ["Ir", "2c", 0.25, 0.25, 0.8548]], "relaxed_in": "r²SCAN", "starting_structure": "a guess, made by putting other elements into a known structure and scaling its cell"}, "values": {"sites": {"Ir": {"isomer_shift_mm_per_s": 2.83, "quadrupole_splitting_mm_per_s": 0.37, "Vzz_1e21_V_per_m2": 2.43, "asymmetry": 0, "Vzz_axis": "along c"}}}, "ground_state": {"method": "r²SCAN", "program": "dft", "energy_above_hull_meV_per_atom": null, "magnetic_order": "none"}, "notes_on_the_results": {"notes": ["The parameters are for atoms at rest. Velocities are for the γ ray of 73 keV. The splitting has the sign of eQVzz, for the ground level's tabulated quadrupole moment Q of +751 mb (Stone, IAEA, INDC(NDS)-0833, 2021).", "By Löwdin's projections in the DFT code, Ir's d orbitals hold 8.10 electrons, and dxy + dx²−y² − (dxz + dyz)/2 − dz² is −0.03, with z along the axis of Vzz. These counts move charge from anions to cations, so they compare only between sites with like neighbours, and to about 0.03 electron. A positive imbalance makes Vzz more positive, but uneven p orbitals, which aren't counted, often outweigh it.", "The isomer shift is against Ir metal, from the density at the nucleus by a straight line that is fitted to the measured shifts of 7 sites. So few sites make the known error itself unsure, and five of them are complex ions, which we calculated in salts of our own choice.", "The remaining notes are on the crystal's structure and ground state.", "The crystal's relaxation moved far from the starting structure.", "Spin–orbit coupling takes the ground state's density of states at the Fermi level from 0.76 to 0.99 per eV per atom. So large a change may come from a sharp peak, and is then unreliable.", "We don't give the energy above the hull, which is in doubt."]}, "run_times": {"this_property": ["r²SCAN single point with electric field gradients (6 atoms, 1,944 k-points): 65 s on 4 vCPUs (Intel Xeon).", "r²SCAN single point with electric field gradients on a coarser k-mesh as a check (6 atoms, 968 k-points): 30 s on 4 vCPUs (Intel Xeon).", "r²SCAN single point (6 atoms, 486 k-points): 19 s on 4 vCPUs (AMD EPYC).", "Together these used 7.6 vCPU-minutes."]}}